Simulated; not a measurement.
{"formula": "VSbS2", "space_group": "C2/c", "property": "band gap", "method": {"name": "HSE06, without phonons or spin–orbit coupling", "program": "dft", "known_error": "In our tests HSE06 left no gap in two magnets that are measured to have one of about 1 eV or more."}, "notes": ["The calculation keeps the crystal's symmetry, so it could miss a gap that needs orbitals or charges to order, or atoms to pair.", "The remaining notes are on the crystal's structure and ground state.", "Without a U, r²SCAN can turn an insulating sulfide or selenide with moments into a metal, as r²SCAN did GaV₄S₈ in our tests, though most such metals had no gap in HSE06 either.", "r²SCAN can give a metal moments that are too large, or that the real one lacks, and can choose the wrong order."], "caution": "The crystal's structure or ground state is in some doubt; see the notes after the results.", "structure": {"cell": {"a": 16.488, "b": 3.354, "c": 6.075, "beta": 98.66}, "sites": [["V", "4c", 0.25, 0.25, 0], ["Sb", "4e", 0, 0.1425, 0.25], ["S", "8f", 0.1656, 0.2438, 0.2985]], "relaxed_in": "r²SCAN", "starting_structure": "a calculated one from the Alexandria database"}, "values": {"band_gap_eV": 0.0}, "ground_state": {"method": "r²SCAN", "program": "dft", "energy_above_hull_meV_per_atom": 83, "band_gap_eV": 0.0, "band_gap_with_spin_orbit_eV": 0.0, "magnetic_order": "antiferromagnetic"}, "notes_on_the_results": {"notes": ["The remaining notes are on the crystal's structure and ground state.", "Against the structure on which the magnetic orders were first compared, the lowest one's relaxation strains the crystal by up to 3.0% and shifts atoms by up to 0.05 Å."]}, "run_times": {"this_property": ["HSE06 single point with band energies, 2 runs (8 atoms, 135 k-points, spin-polarised): 87 s (bands at 14 k-points) and 1.9 min (bands at 11 k-points) on 16 vCPUs.", "PBEsol+U single point, 8 runs (8 atoms, 25 k-points, spin-polarised): 8 to 13 s each on 4 vCPUs (AMD EPYC), summing to 83 s.", "PBEsol+U search for the lowest filling of the orbitals (8 atoms, 25 k-points, spin-polarised, light settings): 26 s on 4 vCPUs (AMD EPYC).", "Together these used 61 vCPU-minutes."]}}